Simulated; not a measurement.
{"formula": "Cs2PbCu2Br6", "space_group": "C2/m", "property": "spin–orbit splittings at the band edges", "method": {"name": "r²SCAN with spin–orbit coupling", "program": "dft", "known_error": "In our tests on 11 semiconductors with no atom heavier than tellurium, r²SCAN's split-off energies were typically 5% under the measured ones (in Carrier and Wei, arXiv:cond-mat/0403409), while its gaps are usually too narrow, and its spin splittings have had only one test against measurement (Sakano et al., arXiv:1205.3005)."}, "notes": ["The bands, and so the gap, were made self-consistent with spin–orbit coupling, with no atom moved.", "The crystal has an inversion, which with time reversal keeps every level twofold, so no band's spins are split.", "Coordinates of k are in the reciprocal axes of the conventional cell.", "The remaining notes are on the crystal's structure and ground state.", "r²SCAN binds monovalent Cu in halides too weakly against divalent Cu and the metal, by 0.3 to 0.5 eV for each Cu atom in our tests against measurement. So it makes the real CuCl, CuBr and CuI unstable, and halides with less Cu too stable.", "r²SCAN+rVV10 puts Cu's and Ag's filled d levels too high, so such a compound's gap is typically 1 to 2 eV too narrow, and can close.", "With spin–orbit coupling a gap in r²SCAN+rVV10 is usually too narrow, so it needn't be nearer the real one than the gap without."], "caution": "The crystal's structure or ground state is in some doubt; see the notes after the results.", "values": {"r²SCAN_gap_without_the_coupling_eV": 1.73, "r²SCAN_gap_with_the_coupling_eV": 1.52, "valence_top_at": "near k = (0, 0.42, 0.5)", "conduction_bottom_at": "zone-boundary point k = (0, 0, 0.5)", "valence_spin_splitting_meV": 0, "valence_spin_splitting_coefficient_α_eV_Å": 0, "conduction_spin_splitting_meV": 0, "conduction_spin_splitting_coefficient_α_eV_Å": 0}, "structure": {"cell": {"a": 13.747, "b": 7.92, "c": 8.103, "beta": 121.36}, "sites": [["Cs", "4i", 0.2374, 0, 0.7279], ["Pb", "2a", 0, 0, 0], ["Cu", "4i", 0.4509, 0, 0.314], ["Br", "4i", 0.2535, 0, 0.1961], ["Br", "8j", 0.0405, 0.2501, 0.3055]], "relaxed_in": "r²SCAN+rVV10", "starting_structure": "a calculated one from the Alexandria database"}, "ground_state": {"method": "r²SCAN+rVV10", "program": "dft", "energy_above_hull_meV_per_atom": 40, "magnetic_order": "none"}, "notes_on_the_results": {"notes": ["Without the coupling, neither edge is a threefold level that lies clear of the other bands, so no split-off energy is given.", "The remaining notes are on the crystal's structure and ground state.", "The crystal's relaxation moved far from the starting structure."]}, "run_times": {"this_property": ["r²SCAN single point, 2 runs (11 atoms): 15 s (3×3×3 k-mesh) and 23 s (120 k-points) on 4 vCPUs (Intel Xeon).", "r²SCAN single point with band energies, 2 runs (11 atoms, 3×3×3 k-mesh): 16 s (bands at 49 k-points) and 26 s (bands at 77 k-points) on 16 vCPUs (Intel Xeon).", "r²SCAN single point with band energies (11 atoms, 3×3×3 k-mesh, bands at 44 k-points): 23 s on 4 vCPUs (Intel Xeon).", "r²SCAN+SOC single point with band energies (11 atoms, 3×3×3 k-mesh, with a search for the band edges over many further k-points): 14 s on 16 vCPUs (Intel Xeon).", "Together these used 19 vCPU-minutes."]}}